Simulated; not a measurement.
{"step": "MoOBr2* → MoBr2* + O*", "face": "tetragonal MoSi₂(112)", "about": "Part of a network of reactions for the thermal atomic layer deposition of MoSi2 on itself. The slab was cut from the crystal at rev-vdW-DF2's lattice (a = 3.215, c = 7.867 Å), and is 8.3 Å thick, with its lowest 57% of atoms held and Si outermost. In rev-vdW-DF2 it had the lowest surface energy of 19 endings of 9 low-index faces that aren't polar, each in its smallest cell, at chemical potentials midway between those of the film's equilibria with its two neighbouring solids. In rev-vdW-DF2's tests of this slab with Cl, CO and an adatom, a finer k-mesh than the energies' moved an energy of adsorption by up to 0.02 eV (1.8%), a wider cell (where the site was the same) by 0.03 eV (2.3%), and more held layers by 0.09 eV (7.4%), where the percentages are of those energies' mean size. Its outer atoms shift off their symmetric places, in patterns that lie within 0.02 eV a cell of one another. The film is taken to be this form of the crystal, though it may grow in another, or be amorphous.", "method": "Plane-wave PAW DFT in our DFT code. rev-vdW-DF2 made the structures and vibrations, from starts that learned potentials proposed, and r²SCAN+rVV10, optB88-vdW and RPBE are single points on those structures. optB88-vdW is close kin to rev-vdW-DF2, so their agreement shows little, and RPBE has no dispersion, so it binds large fragments too weakly. A star marks what is adsorbed. Each fragment is alone in its cell on a clean face, where a film that grows is crowded and rough. Energies are electronic, with no zero-point energy unless they say so. The slab is Mo24Si60, with its lowest 48 atoms held, in a cell of 1.24 nm² by 25 Å, with a dipole correction. Its k-mesh is 2×2 shifted for structures and 3×3 for energies, which are extrapolated from a Gaussian smearing of 0.2 eV. Each energy had a search for lower electronic states. rev-vdW-DF2's also tested for a magnet, and the other methods have spin only where it found one. Wavenumbers are with the slab held still, so by the reduced mass the stretch of a bond to one of its atoms is too low, by up to about half where that atom is much the lighter. Reactants and products are each at their lowest found, and apart, from runs that aren't among those timed here. Atoms count as bonded within 1.22 times the sum of their covalent radii plus 0.1 Å, and hollows of different stacking aren't told apart.", "search": "The learned potential PET-MAD began 18 scans and 40 guesses with the bonds half made, and refined the lowest, which it also tried at 24 other places. Another learned potential climbed from 32 copies of the lowest tops. DFT tried 1 of the lowest paths, and a lower one may exist. Moves between sites and conformers are taken to be faster than the step. One calculator jumped between all these structures, which is the likely cause of any warning on its trajectory's energy.", "known_errors": ["Against 15 barriers of small molecules on Ru, Rh, Ir and NiAl, derived from measurements (three are those of functionals that match molecular beams, one of them RPBE), the mean absolute error was 0.41 eV (46% of the mean size) in rev-vdW-DF2, 0.50 (55%) in r²SCAN+rVV10, 0.35 (39%) in optB88-vdW and 0.16 (18%) in RPBE. On average rev-vdW-DF2 put the 7 from the gas 0.56 eV (77%) too low, the 5 splittings on the surface 0.29 eV (31%) too low and the 3 recombinations 0.28 eV (22%) too high. In rev-vdW-DF2, 29 differences between them of over 0.2 eV (0.87 on average) were 58% off, and 86% had the right sign. So rev-vdW-DF2 missed our pass mark (0.2 eV and 25%, with differences under 50% off and 85% right in sign). RPBE met it. Trends between faces are barely tested. No measured case had a halogen, a precursor or a large ligand, or was on Mo or a silicide.", "In all 26 whole reactions that were checked against tabulated enthalpies (of metal halides, carbonyls and RuO₄), all four methods put the way from the gaseous precursor to the film too far uphill, by a mean 1.6 to 1.9 eV a molecule (47% to 57% of the mean size). Their spread doesn't show this error, and how it's shared among the steps is unknown.", "A random 162 steps were searched again on PET-MAD alone, about three times as hard and from another seed. In rev-vdW-DF2 its top was over 0.1 eV lower (about 14% of a typical barrier) in 24, and that much higher in 11. Only 10 of the lower ones were converged saddles that lead to the products, and those were at most 0.5 eV lower.", "As a test of the program alone, VASP made r²SCAN+rVV10 single points on the same structures for 1099 steps of smaller fragments without spin. Its barriers differed from our DFT code's by a mean 0.004 eV (0.6% of their mean size), and by at most 0.03."], "outcome": "The top is a saddle that was converged on DFT's forces, with a negative curvature along its mode. DFT relaxations from its two sides gave the structures before and after it. Those could stop at 0.05 eV/Å, so either may be a shelf and no true minimum.", "top_above_the_reactants_eV": {"rev-vdW-DF2": 0.28, "r²SCAN+rVV10": 0.36, "optB88-vdW": 0.3, "RPBE": 0.27, "range": "0.09 eV, 30% of their mean size (0.08 eV without RPBE)"}, "reaction_energy_eV": {"rev-vdW-DF2": -0.62, "r²SCAN+rVV10": -0.61, "optB88-vdW": -0.62, "RPBE": -0.74, "range": "0.13 eV, 20% of their mean size (0.01 eV without RPBE)", "signs": "agree"}, "rates": {"about": "By transition-state theory, at kT/h over the highest in free energy of the top and the two sides, with no tunnelling, diffusion or count of equivalent paths. Where two fragments meet, a constant is per site, and is to be multiplied by both coverages. The adsorbate's atoms vibrate harmonically on a rigid slab, with imaginary modes and those under 50 cm⁻¹ raised to that, which understates the entropy of what is loosely bound.", "°C": [200, 300, 400], "forward": {"rev-vdW-DF2_zero_point_change_to_the_top_eV": -0.02, "rev-vdW-DF2_prefactor_over_the_top_at_300_°C_per_s": "4.2e+12", "log10_rate_constant_per_s": {"rev-vdW-DF2": [9.8, 10.4, 10.7], "r²SCAN+rVV10": [9.0, 9.7, 10.1], "optB88-vdW": [9.7, 10.2, 10.6], "RPBE": [10.0, 10.5, 10.8], "range": [1.0, 0.8, 0.7], "range_without_RPBE": [0.8, 0.7, 0.6]}}, "backward": {"rev-vdW-DF2_zero_point_change_to_the_top_eV": -0.02, "rev-vdW-DF2_prefactor_over_the_top_at_300_°C_per_s": "5.7e+12", "log10_rate_constant_per_s": {"rev-vdW-DF2": [3.4, 5.0, 6.2], "r²SCAN+rVV10": [2.7, 4.4, 5.7], "optB88-vdW": [3.2, 4.9, 6.1], "RPBE": [2.2, 4.1, 5.4], "range": [1.2, 0.9, 0.8], "range_without_RPBE": [0.7, 0.6, 0.5]}}}, "in_rev-vdW-DF2": {"apart": {"MoOBr2*": "Mo to 2 Mo and 4 Si; Br to 1 Si; O to 1 Mo and 1 Si", "MoBr2*": "Mo to 2 Mo and 5 Si; Br to 1 Si (×2)", "O*": "O to 1 Mo and 2 Si"}, "along_the_path": {"before": {"eV_against_the_top_on_the_structures_mesh": -0.09, "parting_Mo1–O4_Å": 2.06, "bonded": "Mo to 2 Mo and 5 Si; Br to 1 Si (×2); O to 1 Mo and 1 Si"}, "top": {"eV_against_the_top_on_the_structures_mesh": 0.0, "parting_Mo1–O4_Å": 2.25, "bonded": "Mo to 2 Mo and 5 Si; Br to 1 Si (×2); O to 1 Mo and 1 Si"}, "after": {"eV_against_the_top_on_the_structures_mesh": -0.5, "parting_Mo1–O4_Å": 3.0, "bonded": "Mo to 2 Mo and 5 Si; Br to 1 Si (×2); O to 1 Mo and 2 Si"}}, "at_the_top": {"bonds_to_the_slab_Å": {"Mo1–Si(s)": [2.48, 2.53, 2.53, 2.54, 2.68], "Mo1–Mo(s)": [3.06, 3.27], "Br2–Si(s)": [2.44], "Br3–Si(s)": [2.41], "O4–Si(s)": [1.72], "O4–Mo(s)": [2.22]}, "own_bonds_Å": {"Mo1–Br2": 2.71, "Mo1–Br3": 2.71, "Mo1–O4": 2.25}, "bader_charge_e": -1.93, "bader_charges_e": {"Mo1": 0.52, "Br2": -0.53, "Br3": -0.53, "O4": -1.4}, "work_function_eV": {"clean": 4.58, "with_it": 4.72}, "d_band_centre_of_the_bonded_atoms_when_clean_eV": -0.28, "largest_move_of_a_slab_atom_Å": 0.33, "wavenumbers_cm-1": "79i 52 56 71 86 142 148 188 210 243 353 552", "structure_Å": "Mo1 0.00 0.00 0.70; Br2 -1.85 0.83 2.49; Br3 0.82 -1.91 2.44; O4 2.12 0.74 0.52; Si(s) -0.09 0.10 -1.78; Mo(s) -0.90 2.52 -1.17; Mo(s) 2.34 -0.69 -1.16; Si(s) -1.65 -1.55 -0.44; Si(s) 1.41 1.98 -0.43; Si(s) -2.30 0.86 0.09; Si(s) 0.77 -2.33 0.07"}}, "run_times": ["a search for a fragment's poses with the learned potential PET-MAD (88 atoms): 643 s on 16 vCPUs (AMD EPYC).", "a search for a step's saddles with the learned potential PET-MAD (88 atoms): 892 s on 16 vCPUs (AMD EPYC).", "rev-vdW-DF2 search for a saddle and its ends in our DFT code, with the learned potential PET-MAD choosing the steps (88 atoms): 633 s on 16 vCPUs (AMD EPYC).", "rev-vdW-DF2 relaxation of a slab in our DFT code (84 atoms): 23 s on 16 vCPUs (AMD EPYC).", "rev-vdW-DF2 single point on a slab in our DFT code, with a search for lower electronic states, 3 runs (84 to 88 atoms): 16 to 345 s each on 16 vCPUs (AMD EPYC).", "r²SCAN+rVV10 single point on a slab in our DFT code, with a search for lower electronic states, 2 runs (84 to 88 atoms): 92 to 143 s each on 16 vCPUs (AMD EPYC).", "optB88-vdW single point on a slab in our DFT code, with a search for lower electronic states, 2 runs (84 to 88 atoms): 29 to 50 s each on 16 vCPUs (AMD EPYC).", "RPBE single point on a slab in our DFT code, with a search for lower electronic states, 2 runs (84 to 88 atoms): 40 to 41 s each on 16 vCPUs (AMD EPYC).", "searches for saddles and their ends with a learned potential, and not DFT (88 atoms): 12 s on one shared H100.", "rev-vdW-DF2 force constants of an adsorbate by finite differences in our DFT code (88 atoms): 573 s on 16 vCPUs (AMD EPYC)."]}